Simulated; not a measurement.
{"formula": "La8PtIn2", "space_group": "C2/m", "property": "Bader charges", "method": {"name": "r²SCAN, with Bader's analysis of the density", "program": "our DFT code", "known_error": "In our tests on over 100 crystals, our DFT code's and VASP's mean charges of an element differed by 0.01 e in the median, and by about 0.3 e at most, in perchlorates, where our DFT code's match a calculation with all the electrons."}, "notes": ["A Bader charge is not an oxidation state: in a salt it's usually smaller, and in an alloy it also counts how the atoms share the space.", "Our own script averages the atoms' charges, and gives any maximum of the density on a bond between two like atoms of a non-metal or metalloid to those atoms.", "Electrons between the atoms, as in an electride, count as an atom's unless the density has a maximum there.", "The values leave out spin–orbit coupling."], "structure": {"cell": {"a": 18.999, "b": 5.598, "c": 6.985, "beta": 108.51}, "sites": [["La", "4i", 0.0932, 0, 0.4156], ["La", "4i", 0.1518, 0, 0.9357], ["La", "4i", 0.2876, 0, 0.7582], ["La", "4i", 0.4938, 0, 0.2196], ["Pt", "2a", 0, 0, 0], ["In", "4i", 0.3242, 0, 0.3102]], "relaxed_in": "r²SCAN", "starting_structure": "a calculated one from the Alexandria database"}, "values": {"mean_charges_e": {"La": 0.73, "Pt": -2.33, "In": -1.75}, "mean_basin_volumes_Å3": {"La": 29.7, "Pt": 35.1, "In": 39.8}}, "ground_state": {"method": "r²SCAN", "program": "our DFT code", "energy_above_hull_meV_per_atom": 34, "magnetic_order": "none"}, "run_times": {"this_property": ["Our DFT code, r²SCAN single point with Bader charges (11 atoms, 240 k-points): 20 s on 16 vCPUs (AMD EPYC)."]}}